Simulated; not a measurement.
{"formula": "C16H13NO2", "space_group": "P-1", "property": "Bader charges", "method": {"name": "r²SCAN+rVV10, with Bader's analysis of the density", "program": "our DFT code", "known_error": "In our tests on over 100 crystals, our DFT code's and VASP's mean charges of an element differed by 0.01 e in the median, and by about 0.3 e at most, in perchlorates, where our DFT code's match a calculation with all the electrons."}, "notes": ["Sites are numbered by element in the order of the structure's list, and are given only where an element's atoms differ by 0.05 e or more.", "A Bader charge is not an oxidation state: in a salt it's usually smaller, and in an alloy it also counts how the atoms share the space.", "Our own script averages the atoms' charges, and gives any maximum of the density on a bond between two like atoms of a non-metal or metalloid to those atoms.", "The remaining notes are on the crystal's structure and ground state.", "In a crystal of molecules, the gap in r²SCAN+rVV10 was typically 35 to 45% narrower than by G₀W₀ in our tests."], "values": {"mean_charges_e": {"C": 0.15, "H": 0.1, "O": -1.21, "N": -1.27}, "charges_of_unlike_sites_e": {"C1": -0.03, "C2": -0.04, "C3": 1.49, "C4": -0.05, "C5": 0.89, "C6": -0.03, "C7": 0.01, "C8": 0.38, "C9": -0.04, "C10": -0.01, "C11": -0.05, "C12": -0.03, "C13": -0.04, "C14": -0.03, "C15": -0.01, "C16": -0.04, "H1": 0.05, "H2": 0.09, "H3": 0.04, "H4": 0.06, "H5": 0.62, "H6": 0.05, "H7": 0.02, "H8": 0.06, "H9": 0.05, "H10": 0.07, "H11": 0.04, "H12": 0.05, "H13": 0.1, "O1": -1.26, "O2": -1.16}, "mean_basin_volumes_Å3": {"C": 9.9, "H": 6.3, "O": 16.6, "N": 10.1}}, "structure": {"cell": {"a": 7.781, "b": 7.749, "c": 10.257, "alpha": 74.54, "beta": 88.53, "gamma": 77.63}, "sites": [["C", "2i", 0.0127, 0.2194, 0.3872], ["C", "2i", 0.0336, 0.2771, 0.5025], ["C", "2i", 0.0442, 0.0744, 0.8461], ["C", "2i", 0.1363, 0.8149, 0.1634], ["C", "2i", 0.1497, 0.1089, 0.1877], ["C", "2i", 0.1636, 0.1617, 0.3188], ["C", "2i", 0.17, 0.7774, 0.6604], ["C", "2i", 0.1756, 0.7698, 0.8103], ["C", "2i", 0.1986, 0.2807, 0.5486], ["C", "2i", 0.1935, 0.6393, 0.1488], ["C", "2i", 0.2525, 0.9203, 0.183], ["C", "2i", 0.3291, 0.1646, 0.3662], ["C", "2i", 0.3475, 0.2238, 0.4802], ["C", "2i", 0.3743, 0.5711, 0.1507], ["C", "2i", 0.4322, 0.8542, 0.1825], ["C", "2i", 0.4913, 0.6781, 0.1662], ["H", "2i", 0.0826, 0.6766, 0.4449], ["H", "2i", 0.1017, 0.5588, 0.1331], ["H", "2i", 0.16, 0.6361, 0.8734], ["H", "2i", 0.2107, 0.3268, 0.6381], ["H", "2i", 0.1973, 0.2112, -0.0007], ["H", "2i", 0.2119, 0.9012, 0.6019], ["H", "2i", 0.263, 0.6601, 0.6408], ["H", "2i", 0.2974, 0.7969, 0.8425], ["H", "2i", 0.3682, 0.3741, 0.8365], ["H", "2i", 0.4224, 0.4355, 0.1368], ["H", "2i", 0.4449, 0.1218, 0.3121], ["H", "2i", 0.477, 0.2256, 0.5157], ["H", "2i", 0.4726, 0.0653, 0.8103], ["O", "2i", 0.1833, 0.1187, 0.8646], ["O", "2i", 0.1963, 0.2497, 0.0835], ["N", "2i", 0.0313, 0.908, 0.8339]], "relaxed_in": "r²SCAN+rVV10", "starting_structure": "a measured one from the Crystallography Open Database"}, "ground_state": {"method": "r²SCAN+rVV10", "program": "our DFT code", "energy_above_hull_meV_per_atom": 169, "magnetic_order": "none"}, "notes_on_the_results": {"notes": ["The basins leave out 3% of the cell, where the density is under 0.001 electrons per bohr³.", "The remaining notes are on the crystal's structure and ground state.", "Its volume ends 7% smaller than in the measured structure from which it began. The calculation leaves out thermal and zero-point expansion."]}, "run_times": {"this_property": ["Our DFT code, r²SCAN+rVV10 single point with Bader charges (64 atoms, 75 k-points): 19 s on 16 vCPUs (AMD EPYC)."]}}